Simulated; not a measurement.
{"formula": "Pd2CuGa", "space_group": "Fm-3m", "property": "Bader charges", "method": {"name": "r²SCAN, with Bader's analysis of the density", "program": "our DFT code", "known_error": "In our tests on over 100 crystals, our DFT code's and VASP's mean charges of an element differed by 0.01 e in the median, and by about 0.3 e at most, in perchlorates, where our DFT code's match a calculation with all the electrons."}, "notes": ["A Bader charge is not an oxidation state: in a salt it's usually smaller, and in an alloy it also counts how the atoms share the space.", "Our own script averages the atoms' charges, and gives any maximum of the density on a bond between two like atoms of a non-metal or metalloid to those atoms.", "Electrons between the atoms, as in an electride, count as an atom's unless the density has a maximum there."], "caution": "The crystal's structure or ground state is in some doubt; see the notes after the results.", "structure": {"cell": {"a": 6.029}, "sites": [["Pd", "8c", 0.25, 0.25, 0.25], ["Cu", "4a", 0, 0, 0], ["Ga", "4b", 0.5, 0.5, 0.5]], "relaxed_in": "r²SCAN", "starting_structure": "a calculated one from the Alexandria database"}, "values": {"mean_charges_e": {"Pd": -0.43, "Cu": 0.23, "Ga": 0.63}, "mean_basin_volumes_Å3": {"Pd": 16.1, "Cu": 11.0, "Ga": 11.6}}, "ground_state": {"method": "r²SCAN", "program": "our DFT code", "energy_above_hull_meV_per_atom": 16, "magnetic_order": "none"}, "notes_on_the_results": {"notes": ["The remaining notes are on the crystal's structure and ground state.", "The crystal lies 16 meV per atom above another structure of this formula, one from OQMD in space group I4/mmm."]}, "run_times": {"this_property": ["Our DFT code, r²SCAN single point with Bader charges (4 atoms, 16×16×16 k-mesh): 18 s on 4 vCPUs (Intel Xeon)."]}}